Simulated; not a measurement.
{"material": "amorphous SiO₂/largely crystalline HfO₂ with an oxide layer of Gd, at 10.9×10¹⁴ cations/cm²", "family": "thinner and thicker dipole layers between amorphous silica and largely crystalline hafnia", "design": {"dopant": "Gd", "codopant": null, "share": 50, "cations": 12}, "added_cations_1e14_per_cm2": {"Gd": 10.88}, "method": "Learned potentials made this structure. NEP89 quenched the two films, and PET-MAD relaxed them, and then, with every mass set to 25 u, melted the middle of the stack at 5000 K, held it at 3200 K for 4.5 ps, cooled it to 1400 K in 9 ps and then to 100 K, and relaxed it. r²SCAN in VASP at 420 eV (PAW, Γ point, dipole correction) then relaxed it for up to 12 steps, towards 0.12 eV/Å. Atoms tagged 0 stayed where the potentials put them, and those tagged 2 moved as one body. A threshold shift is the vacuum step of a blank, which is the same stack with a layer of HfO₂, less this stack's. The learned potential is poor for open 4f shells, so it melted Y in place of Gd, and only the DFT relaxation tells the two apart. There Gd is trivalent, with its 4f electrons held in the core, so their levels are left out of the gap. Our DFT code has no PAW file of Eu, Gd or Yb with 4f in the core, so VASP calculated these cells. The undoped ones are our DFT code's. The blank's layer has as many cations as this one. What HSE06 adds to the blank is taken from a blank with eight. No cell was tested for whether bonds still join the silica to the hafnia.", "check_against_measurements": "At this dose the method failed its check. With La, Al and Y, mean shifts from the blank were 0.37 V off, where predicting no shift gives 0.29, though the three came out in the measured order. From the stack with no layer, which wasn't the check's zero, they were 0.20 V off. The measured values were interpolated or scaled from other doses, and the other elements and quantities are unchecked at this one. Measured with Gd alone, in other stacks: about −0.35 V from a cap of unknown dose, though +0.11 V without the gate's silicon overlayer (Caraveo-Frescas et al., Applied Physics Letters, 2012).", "limits": "There is no silicon channel, gate metal or fixed charge, and the layer was put at the interface by hand. The potentials have no explicit long-range electrostatics. PET-MAD's energies favour large dipoles more than r²SCAN's do, so it probably exaggerates differences between layers. The slab's free faces can set its gap. The melt's height is fixed by an assumed volume for each oxide, which the added thickness mostly repeats.", "note": "This is one small glass. Its step scatters from glass to glass by 0.6 to 1.2 V, depending on the layer, so only the mean of many is a prediction. A state's shares are of its weight inside VASP's PAW spheres, and another division would give other shares.", "zero_of_the_shifts": "The blank only adds HfO₂ to HfO₂, which should shift nothing, yet its vacuum step lies 0.41 ± 0.05 V from that of the stack with no layer, for an unknown cause. So the zero of these shifts is unsure by about that much, and those from the blank were mostly more negative than the measured ones.", "threshold_shift_of_all_cells_V": {"mean": -0.701, "standard_error": 0.078, "cells": 128, "mean_from_the_stack_with_no_layer": -0.291}, "r2SCAN": {"vacuum_step_hafnia_less_silica_eV": -1.617, "slab_gap_eV": 3.552, "highest_filled_state_shares": {"O": 0.94, "Si": 0.01, "Hf": 0.0, "Gd": 0.05}, "lowest_empty_state_shares": {"O": 0.14, "Si": 0.0, "Hf": 0.86, "Gd": 0.0}, "threshold_shift_V": 0.259, "largest_force_left_eV_per_angstrom": 0.194, "dopants": {"Gd": {"effective_coordination_number": 5.67, "oxygen_bond_angstrom": 2.313, "share_of_its_oxygens_on_Si": 0.49, "share_of_its_oxygens_on_Hf": 0.53}}, "Si_O_Si_bridges": 38, "oxygens_on_one_Si": 20, "O_O_bonds": 0}, "structure_from_the_learned_potentials": {"cell_angstrom": [10.5, 10.5, 30.0], "elements": "O Si O Si O O O Si Si Si Si O O O O O O O Si O O O O O O O O Si Si O O O Si Si Si Si O O O O O Si O Si Si O O Si O O O Si Si Si O O Si O O O O O O O O O O Si Si O O Si O O O O Hf O Hf O Hf O O O O O O O Hf O O O O Hf O Hf Hf Hf Hf Hf O O O O O O O O Hf Hf O O O O O O O O Hf Hf O O Hf O Hf O O Hf O Hf O Hf O O Hf O Hf O Hf Hf O Hf O O Gd O Gd O Gd O O Gd O O Gd Gd O O Gd O O Gd Gd O O Gd O O Gd Gd O O O O", "tags": "111000110111011110001100110111010010110011110001111000000001000001000001122112111111121221121221221122221211112111222112122222222112112122121122111111111111111111111111111111", "positions_angstrom": [[0.536, 5.312, 11.71], [1.77, 1.56, 11.951], [6.313, 2.796, 9.302], [8.991, 2.382, 6.119], [5.299, 9.043, 7.018], [9.316, 6.219, 5.033], [1.514, 4.23, 15.32], [9.059, 1.451, 11.461], [4.609, 7.704, 7.601], [1.397, 5.869, 15.152], [5.697, 3.602, 12.918], [1.794, 9.687, 9.475], [9.418, 9.768, 7.38], [0.183, 1.075, 11.683], [7.129, 5.322, 9.546], [3.915, 7.054, 11.745], [4.484, 4.941, 9.306], [3.86, 3.095, 7.906], [1.38, 1.75, 6.478], [6.755, 5.609, 5.025], [1.942, 3.046, 12.572], [4.569, 7.777, 9.213], [10.026, 8.776, 5.032], [5.055, 3.831, 5.766], [5.58, 4.187, 11.402], [8.448, 1.304, 9.928], [8.08, 2.36, 7.473], [4.773, 8.129, 10.815], [0.707, 5.604, 10.132], [1.035, 8.788, 11.977], [10.437, 7.407, 7.23], [5.913, 2.004, 13.09], [5.292, 5.45, 5.699], [2.692, 6.386, 6.05], [2.494, 0.599, 9.14], [8.342, 5.941, 8.658], [6.303, 8.397, 11.22], [9.774, 5.542, 9.369], [0.071, 2.704, 6.391], [8.96, 0.892, 5.414], [1.928, 4.561, 9.578], [1.227, 10.198, 15.903], [1.454, 7.057, 9.961], [1.021, 8.588, 10.377], [9.948, 10.167, 5.882], [8.339, 5.241, 7.218], [8.464, 3.611, 5.2], [7.388, 1.674, 8.757], [8.873, 2.948, 11.96], [1.332, 8.957, 14.864], [2.385, 0.637, 13.155], [4.161, 2.634, 6.384], [5.199, 0.071, 7.533], [8.218, 5.172, 5.599], [0.951, 0.298, 5.88], [2.693, 2.35, 5.712], [10.4, 7.28, 5.6], [2.547, 5.174, 7.143], [3.906, 0.121, 8.511], [10.029, 8.712, 9.743], [8.208, 7.57, 8.499], [5.4, 6.366, 7.066], [3.919, 6.022, 5.016], [6.625, 0.3, 8.24], [1.715, 1.569, 8.041], [2.548, 1.47, 10.509], [4.995, 1.237, 6.407], [9.597, 8.398, 8.23], [3.162, 4.442, 8.471], [3.12, 7.67, 6.944], [1.366, 6.71, 5.198], [5.908, 4.293, 9.826], [5.3, 1.215, 19.181], [1.918, 9.684, 24.98], [1.919, 6.186, 24.984], [3.074, 2.846, 20.556], [4.49, 4.473, 20.843], [1.916, 2.684, 24.981], [4.09, 1.117, 17.382], [0.37, 6.209, 21.358], [4.009, 0.948, 20.835], [2.992, 2.868, 17.716], [0.169, 2.729, 17.421], [5.483, 6.237, 21.384], [5.194, 9.358, 14.024], [4.323, 4.437, 22.971], [0.194, 0.958, 19.311], [9.572, 4.442, 22.97], [3.068, 7.935, 24.556], [5.398, 9.751, 21.032], [3.197, 5.938, 20.375], [9.576, 7.934, 22.971], [8.411, 2.942, 20.568], [3.065, 0.935, 24.553], [6.844, 0.937, 23.167], [1.616, 2.577, 19.025], [0.482, 9.684, 23.451], [5.733, 6.186, 23.455], [4.13, 7.877, 20.722], [9.44, 7.744, 20.872], [9.569, 0.941, 22.968], [1.598, 4.437, 23.166], [9.609, 9.688, 24.919], [9.607, 2.689, 24.921], [8.516, 5.885, 20.422], [9.611, 6.186, 24.926], [7.634, 8.441, 17.567], [7.607, 2.722, 17.586], [10.072, 4.391, 16.512], [9.844, 4.453, 20.87], [6.848, 4.438, 23.165], [2.736, 0.657, 19.041], [7.764, 8.394, 20.176], [5.385, 7.83, 19.178], [4.319, 0.936, 22.971], [7.17, 6.186, 24.984], [4.36, 9.687, 24.928], [10.262, 5.971, 14.834], [6.454, 9.601, 19.097], [8.314, 0.937, 24.552], [0.294, 2.605, 21.346], [4.36, 6.184, 24.924], [8.319, 7.935, 24.555], [1.603, 7.936, 23.165], [3.065, 4.434, 24.555], [7.166, 2.688, 24.982], [6.85, 7.935, 23.167], [5.729, 2.687, 23.454], [7.169, 9.685, 24.981], [9.436, 1.102, 20.843], [2.725, 8.2, 19.199], [5.731, 9.685, 23.456], [5.405, 10.014, 17.34], [10.441, 9.689, 21.226], [0.48, 2.687, 23.452], [5.562, 2.626, 21.334], [8.317, 4.437, 24.554], [1.594, 0.936, 23.164], [1.4, 9.649, 19.593], [0.482, 6.187, 23.455], [2.779, 9.778, 21.152], [6.806, 2.622, 19.389], [4.325, 7.942, 22.974], [4.356, 2.686, 24.923], [9.154, 4.585, 13.208], [6.936, 4.32, 13.701], [7.104, 6.439, 18.917], [0.644, 4.397, 19.326], [6.027, 10.3, 12.276], [4.076, 9.543, 11.351], [2.625, 0.503, 16.085], [2.875, 2.499, 14.645], [1.254, 6.339, 16.755], [8.357, 0.272, 12.353], [9.302, 1.071, 17.208], [2.869, 5.185, 12.26], [8.744, 8.608, 14.862], [5.876, 4.434, 19.304], [3.063, 8.789, 13.245], [0.081, 0.668, 15.255], [4.245, 4.001, 13.581], [10.043, 9.765, 13.514], [9.657, 7.73, 16.623], [8.877, 5.758, 17.412], [9.035, 3.505, 15.151], [6.714, 9.339, 15.646], [4.816, 2.154, 15.868], [0.547, 9.697, 17.321], [6.919, 2.617, 15.366], [1.593, 6.365, 18.983], [7.945, 0.617, 19.458], [0.057, 7.952, 19.212], [2.404, 6.476, 14.064], [7.731, 0.691, 15.705]]}, "structure_after_r2SCAN": {"cell_angstrom": [10.5, 10.5, 30.0], "elements": "O Si O Si O O O Si Si Si Si O O O O O O O Si O O O O O O O O Si Si O O O Si Si Si Si O O O O O Si O Si Si O O Si O O O Si Si Si O O Si O O O O O O O O O O Si Si O O Si O O O O Hf O Hf O Hf O O O O O O O Hf O O O O Hf O Hf Hf Hf Hf Hf O O O O O O O O Hf Hf O O O O O O O O Hf Hf O O Hf O Hf O O Hf O Hf O Hf O O Hf O Hf O Hf Hf O Hf O O Gd O Gd O Gd O O Gd O O Gd Gd O O Gd O O Gd Gd O O Gd O O Gd Gd O O O O", "tags": "111000110111011110001100110111010010110011110001111000000001000001000001122112111111121221121221221122221211112111222112122222222112112122121122111111111111111111111111111111", "positions_angstrom": [[0.63, 5.334, 11.659], [1.872, 1.534, 11.904], [6.325, 2.789, 9.312], [8.991, 2.382, 6.119], [5.299, 9.043, 7.018], [9.316, 6.219, 5.033], [1.771, 4.144, 15.243], [9.168, 1.467, 11.372], [4.609, 7.704, 7.601], [1.695, 5.769, 14.985], [5.819, 3.623, 12.862], [1.787, 9.698, 9.405], [9.418, 9.768, 7.38], [0.288, 1.085, 11.574], [7.134, 5.317, 9.546], [4.123, 7.017, 11.695], [4.479, 4.943, 9.302], [3.86, 3.095, 7.906], [1.38, 1.75, 6.478], [6.755, 5.609, 5.025], [2.053, 3.002, 12.543], [4.574, 7.72, 9.184], [10.026, 8.776, 5.032], [5.055, 3.831, 5.766], [5.532, 4.224, 11.37], [8.489, 1.277, 9.874], [8.08, 2.36, 7.473], [4.919, 8.085, 10.733], [0.744, 5.6, 10.08], [1.18, 8.719, 11.88], [10.437, 7.407, 7.23], [6.108, 2.029, 12.872], [5.292, 5.45, 5.699], [2.692, 6.386, 6.05], [2.506, 0.604, 9.116], [8.342, 5.941, 8.658], [6.467, 8.368, 11.019], [9.777, 5.543, 9.375], [0.071, 2.704, 6.391], [8.96, 0.892, 5.414], [1.928, 4.514, 9.557], [1.614, 9.968, 15.697], [1.518, 7.026, 9.835], [1.094, 8.548, 10.292], [9.948, 10.167, 5.882], [8.339, 5.241, 7.218], [8.464, 3.611, 5.2], [7.398, 1.668, 8.746], [8.985, 2.982, 11.811], [1.468, 8.703, 14.703], [2.471, 0.537, 13.043], [4.161, 2.634, 6.384], [5.199, 0.071, 7.533], [8.218, 5.172, 5.599], [0.951, 0.298, 5.88], [2.693, 2.35, 5.712], [10.4, 7.28, 5.6], [2.547, 5.174, 7.143], [3.906, 0.121, 8.511], [10.066, 8.667, 9.74], [8.208, 7.57, 8.499], [5.4, 6.366, 7.066], [3.919, 6.022, 5.016], [6.625, 0.3, 8.24], [1.715, 1.569, 8.041], [2.647, 1.481, 10.465], [4.995, 1.237, 6.407], [9.597, 8.398, 8.23], [3.162, 4.442, 8.471], [3.12, 7.67, 6.944], [1.366, 6.71, 5.198], [5.911, 4.294, 9.798], [5.744, 1.004, 18.805], [2.397, 9.498, 24.584], [2.398, 6.0, 24.588], [3.573, 2.701, 20.052], [4.948, 4.281, 20.47], [2.396, 2.497, 24.584], [4.523, 0.767, 17.043], [0.852, 6.011, 20.969], [4.469, 0.759, 20.456], [3.198, 2.496, 17.09], [0.444, 2.524, 17.151], [6.007, 6.034, 20.984], [5.439, 9.321, 13.784], [4.802, 4.25, 22.574], [0.652, 0.777, 19.003], [10.052, 4.256, 22.573], [3.548, 7.749, 24.16], [5.861, 9.588, 20.694], [3.706, 5.778, 20.044], [10.056, 7.748, 22.575], [8.891, 2.766, 20.154], [3.544, 0.748, 24.157], [7.323, 0.751, 22.771], [2.017, 2.349, 18.598], [0.962, 9.498, 23.055], [6.213, 6.0, 23.059], [4.585, 7.711, 20.364], [9.883, 7.551, 20.52], [10.049, 0.754, 22.572], [2.077, 4.25, 22.77], [10.088, 9.502, 24.523], [10.086, 2.502, 24.524], [8.988, 5.704, 20.14], [10.09, 6.0, 24.53], [8.122, 8.402, 17.31], [8.005, 2.476, 17.24], [10.337, 4.165, 16.243], [10.311, 4.256, 20.496], [7.327, 4.251, 22.768], [3.184, 0.477, 18.709], [8.195, 8.207, 19.899], [5.82, 7.675, 18.83], [4.798, 0.749, 22.574], [7.649, 5.999, 24.587], [4.839, 9.501, 24.532], [10.552, 5.84, 14.706], [6.934, 9.392, 18.757], [8.794, 0.75, 24.156], [0.754, 2.429, 20.989], [4.839, 5.997, 24.528], [8.798, 7.749, 24.158], [2.082, 7.749, 22.768], [3.545, 4.247, 24.158], [7.646, 2.502, 24.585], [7.329, 7.748, 22.77], [6.209, 2.501, 23.058], [7.648, 9.498, 24.585], [9.897, 0.936, 20.501], [3.18, 8.04, 18.887], [6.21, 9.499, 23.059], [5.816, 9.733, 17.032], [10.916, 9.509, 20.882], [0.959, 2.5, 23.055], [6.027, 2.431, 20.956], [8.796, 4.25, 24.158], [2.073, 0.749, 22.768], [1.838, 9.463, 19.262], [0.961, 6.001, 23.058], [3.254, 9.615, 20.81], [7.24, 2.397, 19.045], [4.804, 7.755, 22.577], [4.836, 2.499, 24.527], [9.285, 4.703, 13.003], [7.073, 4.354, 13.586], [7.49, 6.201, 18.672], [1.096, 4.17, 18.956], [6.174, 10.331, 12.033], [4.203, 9.502, 11.217], [3.122, 0.042, 15.76], [3.102, 2.372, 14.647], [1.696, 6.364, 16.509], [8.49, 0.29, 12.277], [9.637, 0.789, 16.975], [3.089, 5.06, 12.079], [9.054, 8.341, 14.547], [6.303, 4.197, 18.936], [3.269, 8.701, 13.144], [0.531, 0.553, 15.123], [4.388, 3.932, 13.585], [10.246, 9.751, 13.363], [10.088, 7.574, 16.349], [9.237, 5.579, 17.184], [9.346, 3.383, 14.812], [7.063, 9.054, 15.289], [5.233, 1.892, 15.633], [0.994, 9.536, 17.145], [7.299, 2.348, 14.999], [2.03, 6.178, 18.694], [8.376, 0.439, 19.169], [0.494, 7.784, 18.897], [2.656, 6.345, 13.856], [8.162, 0.407, 15.328]]}, "run_times": ["melt and quench of 2 cells with the learned potential PET-MAD, 64 runs (174 atoms): 2,160 to 6,438 s each on 4 vCPUs (AMD EPYC, Intel Xeon).", "r²SCAN relaxation in VASP, 128 runs (174 atoms): 1,332 to 7,507 s each on 16 vCPUs (AMD EPYC, Intel Xeon).", "HSE06 single point in VASP, 4 runs (174 atoms): 1,498 to 1,744 s each on 16 vCPUs (AMD EPYC)."]}